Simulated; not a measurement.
{"formula": "MgSn2Br6", "space_group": "C2/m", "property": "orbital make-up of the electronic states", "method": {"name": "r²SCAN+rVV10, with Löwdin's projections of the states", "program": "our DFT code", "known_error": "In our tests on 61 crystals, our DFT code and VASP agreed within 0.05 eV on a centre and 1 point on a share nine times in ten, but another choice of orbitals often changes a share by 10 to 60% of itself, and typically moves a centre by 0.1 eV, or by 0.3 for an early metal's d and 0.7 for a metal's p."}, "notes": ["Our DFT code projects the states on free atoms' orbitals, made orthogonal by Löwdin's method, and our own script averages over energy, so counts and shares are approximate.", "A shell's centre is the mean energy of the middle 80% of its filled states, over all its element's atoms, and its marks are the means around their 10% and 90% points. Its count includes its share of the bonds, so a formally empty shell has one too.", "Energies are from the valence-band top, and states are counted down to −17 eV. A shell may have gaps between its marks, so its centre is a mean and needn't be a level. Weight in a distant band can pull a mark far out, and the centre too.", "The shares of the highest filled and the lowest empty state are means over any states that are degenerate with them. Those within 0.3 eV can differ, since a flatter band nearby can outweigh that state.", "The rest of the states lies in shells that aren't named, such as most elements' outer s, or in no orbital, as between the atoms. Most metals' empty p shells aren't projected on, so their neighbours' counts and shares take in part of that weight.", "These states are calculated without spin–orbit coupling, which would split Br 4p and Sn 5p.", "The remaining notes are on the crystal's structure and ground state.", "The gap of a halide in r²SCAN+rVV10 is typically 25 to 35% too narrow, by our tests."], "caution": "The crystal's structure or ground state is in some doubt; see the notes after the results.", "values": {"filled_shells": {"Sn 5s": {"electrons_per_atom": 1.9, "centre_eV": -4.87, "lower_mark_eV": -7.1, "upper_mark_eV": -0.4}, "Sn 5p": {"electrons_per_atom": 1.5, "centre_eV": null, "lower_mark_eV": null, "upper_mark_eV": -1.3}, "Br 4p": {"electrons_per_atom": 5.5, "centre_eV": -2.25, "lower_mark_eV": -4.1, "upper_mark_eV": -0.9}}, "shares_within_0.3_eV_of_the_valence_band_top_percent": {"Br 4p": 69, "Sn 5s": 25, "Sn 5p": 6, "the rest": 1}, "shares_within_0.3_eV_of_the_conduction_band_bottom_percent": {"Sn 5p": 68, "Br 4p": 16, "Sn 5s": 3, "the rest": 14}, "shares_of_the_highest_filled_state_percent": {"Br 4p": 73, "Sn 5s": 24, "Sn 5p": 3, "the rest": 1}, "shares_of_the_lowest_empty_state_percent": {"Sn 5p": 68, "Br 4p": 13, "Sn 5s": 4, "the rest": 15}}, "structure": {"cell": {"a": 14.892, "b": 4.075, "c": 8.73, "beta": 88.87}, "sites": [["Mg", "2a", 0, 0, 0], ["Sn", "4i", 0.3816, 0, 0.6287], ["Br", "4i", -0.0347, 0, 0.2946], ["Br", "4i", 0.2472, 0, 0.3173], ["Br", "4i", 0.3807, 0, 0.9536]], "relaxed_in": "r²SCAN+rVV10", "starting_structure": "a calculated one from the Alexandria database"}, "ground_state": {"method": "r²SCAN+rVV10", "program": "our DFT code", "energy_above_hull_meV_per_atom": 16, "magnetic_order": "none"}, "notes_on_the_results": {"notes": ["Part of Sn 5p lies far down, among the s bands, which pull its lower mark down to −14.2 eV, and can pull its centre too, which comes out at −4.10 eV, so neither is given as a value.", "The remaining notes are on the crystal's structure and ground state.", "The crystal's relaxation moved far from the starting structure."]}, "run_times": {"this_property": ["Our DFT code, r²SCAN+rVV10 single point with density of states (9 atoms, 147 k-points, 1,372-point k-mesh for the density of states): 39 s on 16 vCPUs (Intel Xeon)."]}}